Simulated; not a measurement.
{"formula": "KNa2YSi6O15", "space_group": "Imma", "property": "Bader charges", "method": {"name": "r²SCAN, with Bader's analysis of the density", "program": "our DFT code", "known_error": "In our tests on over 100 crystals, our DFT code's and VASP's mean charges of an element differed by 0.01 e in the median, and by about 0.3 e at most, in perchlorates, where our DFT code's match a calculation with all the electrons."}, "notes": ["Sites are numbered by element in the order of the structure's list, and are given only where an element's atoms differ by 0.05 e or more.", "A Bader charge is not an oxidation state: in a salt it's usually smaller, and in an alloy it also counts how the atoms share the space.", "Our own script averages the atoms' charges, and gives any maximum of the density on a bond between two like atoms of a non-metal or metalloid to those atoms.", "The remaining notes are on the crystal's structure and ground state.", "The gap in r²SCAN is typically 20 to 30% too narrow, by our tests."], "structure": {"cell": {"a": 8.567, "b": 14.973, "c": 10.611}, "sites": [["K", "4e", 0, 0.25, 0.1803], ["Na", "8g", 0.25, 0.508, 0.25], ["Y", "4a", 0, 0, 0], ["Si", "8h", 0, 0.15, 0.7154], ["Si", "16j", 0.1722, 0.1456, 0.4686], ["O", "4e", 0, 0.25, 0.7749], ["O", "8h", 0, 0.0724, 0.8163], ["O", "8h", 0, 0.1202, 0.408], ["O", "8i", 0.2043, 0.25, 0.429], ["O", "16j", 0.1526, 0.1391, 0.6218], ["O", "16j", 0.1906, 0.0862, 0.0847]], "relaxed_in": "r²SCAN", "starting_structure": "a calculated one from the Materials Project"}, "values": {"mean_charges_e": {"K": 0.9, "Na": 0.89, "Y": 2.34, "Si": 3.33, "O": -1.67}, "charges_of_unlike_sites_e": {"O1": -1.69, "O2": -1.62, "O3": -1.7, "O4": -1.7, "O5": -1.7, "O6": -1.62}, "mean_basin_volumes_Å3": {"K": 20.9, "Na": 8.5, "Y": 12.5, "Si": 2.8, "O": 18.1}}, "ground_state": {"method": "r²SCAN", "program": "our DFT code", "energy_above_hull_meV_per_atom": 0, "magnetic_order": "none"}, "run_times": {"this_property": ["Our DFT code, r²SCAN single point with Bader charges (50 atoms, 72 k-points): 26 s on 16 vCPUs (AMD EPYC)."]}}